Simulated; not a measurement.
{"formula": "Ba2InO3F", "space_group": "P4/nmm", "property": "point defect", "of": {"defect": "F vacancy"}, "method": {"name": "DD-RSH-CAM supercell at one k-point, with the atoms held where r²SCAN left them after a search in PBEsol, and corrected for its size", "program": "VASP 6.6.1, with our DFT code for the band gap and the permittivities, and pydefect 0.10.1 for the correction", "known_error": "Seven anion vacancies' levels were 0.2 eV from measured ones on average."}, "notes": ["Charges from +1 to −1 were calculated, in a supercell of 112 atoms whose images lie 11.8 Å apart. There, at one mean-value k-point, away from Γ, VASP relaxed six defect structures with PBEsol, and then, with r²SCAN, the best at each charge that the defect held. A relaxation stops, often at its first step in the second functional, once it is predicted to gain under 4 meV more in the first or 8 meV in the second, and that gain is counted. One that runs out of steps may have up to 50 meV left. The size correction (after Kumagai and Oba) uses a static permittivity of 15 to 23 by axis.", "In our tests on nine oxides of Zn, Cd or main-group metals, DD-RSH-CAM's gap was always wider than the measured one, by 0.7 eV on average. So this gap may be too wide, and levels may lie nearer one edge or both than is given.", "The remaining notes are on the crystal's structure and ground state.", "The gap in r²SCAN is typically 20 to 30% too narrow, by our tests."], "caution": "Some of these results are doubtful; see the notes after them.", "structure": {"origin_choice": 2, "cell": {"a": 4.178, "c": 13.923}, "sites": [["Ba", "2c", 0.25, 0.25, 0.1021], ["Ba", "2c", 0.25, 0.25, 0.3801], ["In", "2c", 0.25, 0.25, 0.7663], ["O", "2c", 0.25, 0.25, 0.9179], ["O", "4f", 0.75, 0.25, 0.2591], ["F", "2c", 0.25, 0.25, 0.5743]], "relaxed_in": "r²SCAN", "starting_structure": "a calculated one from the Materials Project"}, "values": {"host_band_gap_eV": 5.1, "stable_charges": [1, 0, -1], "further_charges_may_be_stable": true, "transition_levels": [{"charges": "+1/0", "above_valence_band_eV": 3.64, "below_conduction_band_eV": 1.46}, {"charges": "0/-1", "above_valence_band_eV": 4.3, "below_conduction_band_eV": 0.81}]}, "ground_state": {"method": "r²SCAN", "program": "our DFT code", "energy_above_hull_meV_per_atom": 0, "magnetic_order": "none"}, "notes_on_the_results": {"notes": ["VASP then ran DD-RSH-CAM on three of the defect's structures and on the perfect cell, with the atoms held. Those are the states that were stable in r²SCAN or might become so, and the hybrid hasn't tested any other charge. The valence-band top is the perfect cell's highest level, moved by r²SCAN's step from its k-point to the true top, and the gap of 5.1 eV is DD-RSH-CAM's by our DFT code. DD-RSH-CAM's share of exact exchange falls from 100% at short range to 28% at long range, which is the inverse of the crystal's electronic permittivity, and is half way between at 0.4 Å.", "As the Fermi level rises through the gap, the defect's charge goes from +1 to 0, then −1. (+1/0) lies 3.64 eV above the valence-band top and 1.46 eV below the conduction-band bottom. (0/−1) lies 4.30 eV above the valence-band top and 0.81 eV below the conduction-band bottom.", "Counting from the valence-band top, the study from r²SCAN's energies, in HSE06's gap of 3.6 eV, has (+1/0) at 2.66 eV; (0/−1) at 3.28 eV. That puts (+1/0) 0.96 eV and (0/−1) 0.34 eV below HSE06's conduction-band bottom.", "At a charge of +1, its nearest In (at first 2.67 Å away) moves about 0.05 Å inwards, its 5 nearest Ba (at first 2.70 to 3.02 Å away) move about 0.1 Å outwards, and its 4 nearest O (at first 3.12 Å away) move about 0.15 Å inwards. At a charge of 0, with one unpaired electron and 55% of the atoms' spin on five Ba and one In, its nearest In (at first 2.67 Å away) moves about 0.1 Å inwards, its 5 nearest Ba (at first 2.70 to 3.02 Å away) move about 0.05 Å outwards, and its 4 nearest O (at first 3.12 Å away) move by under 0.05 Å on average. At a charge of −1, its nearest In (at first 2.67 Å away) moves about 0.35 Å inwards, its 5 nearest Ba (at first 2.70 to 3.02 Å away) move about 0.05 Å outwards, and its 4 nearest O (at first 3.12 Å away) move about 0.1 Å outwards.", "The study in r²SCAN has these doubts, which the hybrid hasn't tested. With the Fermi level at the conduction-band bottom, O on F's site and a distant vacancy of O together cost 0.9 eV less, so there this vacancy may turn into such a pair."]}, "run_times": {"this_property": ["Our DFT code, r²SCAN DFPT permittivity and Born charges with their ground state (14 atoms, 36 k-points, further k-points of its own for the field's response): 9 s on 16 vCPUs (AMD EPYC).", "Our DFT code, RPA@r²SCAN dielectric matrix at one q-point with its ground state (14 atoms, 4 k-points, 1,014 empty bands, 150 eV screening cutoff): 24 s on 16 vCPUs (AMD EPYC).", "Our DFT code, DD-RSH-CAM single point (14 atoms, 36 k-points): 41 s on 16 vCPUs (AMD EPYC).", "Our DFT code, DD-RSH-CAM's screened stand-in single point with band energies (14 atoms, 36 k-points, bands at 1 k-point): 51 s on 16 vCPUs (AMD EPYC).", "Our DFT code, r²SCAN single point (14 atoms, 36 k-points): 6 s on 4 vCPUs (AMD EPYC).", "Our DFT code, HSE06 single point with band energies (14 atoms, 36 k-points, bands at 1 k-point): 43 s on 16 vCPUs (AMD EPYC).", "Our DFT code, r²SCAN single point with band energies (14 atoms, 147 k-points, bands at 4 k-points): 11 s on 4 vCPUs (AMD EPYC).", "Our DFT code, r²SCAN DFPT Γ-point phonons, permittivity and Born charges with their ground state (14 atoms, 36 k-points, further k-points of its own for the field's response): 23 s on 16 vCPUs (AMD EPYC).", "pydefect, finite-size charge corrections, 7 runs: 2 s each on 4 vCPUs, summing to 14 s.", "Its runs, timed or not, include those on the perfect crystal, and the semilocal search for the defect's structures."]}}